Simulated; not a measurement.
{"formula": "ScPdSb", "space_group": "F-43m", "property": "point defect", "of": {"defect": "interstitial H"}, "method": {"name": "HSE06 supercell at one k-point, with the atoms held where r²SCAN left them after a search in PBEsol, and corrected for its size", "program": "VASP 6.6.1, with our DFT code for the band gap and the permittivities, our DFT code for the step to the valence-band top, and pydefect 0.10.1 for the correction", "known_error": "Hydrogen's levels were 0.09 eV from measured ones on average in eight semiconductors. Any check of this hybrid's levels against measurement, here or in the notes, used r²SCAN's step from the supercell's highest filled level to the valence-band top. None was repeated with the hybrid's own step, which is used here. That step is calculated in our DFT code, and is taken to be the same in VASP."}, "notes": ["Charges from +1 to −1 were calculated, in a supercell of 48 atoms whose images lie 11.0 Å apart. There, at one mean-value k-point, away from Γ, VASP relaxed eleven defect structures with PBEsol, and then, with r²SCAN, the best at each charge that the defect held. A relaxation stops, often at its first step in the second functional, once it is predicted to gain under 4 meV more in the first or 8 meV in the second, and that gain is counted. One that runs out of steps may have up to 50 meV left. The size correction (after Kumagai and Oba) uses a static permittivity of 19.4.", "This method can miss carriers that trap themselves on low-spin Co in its oxides, so it may miss one on Pd here, and a shallow level may in truth be deep.", "Only its likeliest places were calculated, so a lower one may have been missed. Only the nearest neighbours are listed, so longer bonds may be left out.", "A shallow level's depth isn't the hybrid's own, since the model takes its mass and permittivity from the study in r²SCAN."], "caution": "The crystal's structure or ground state is in some doubt; see the notes after the results.", "values": {"host_band_gap_eV": 0.47, "stable_charges": [0, -1], "transition_levels": [{"charges": "0/-1", "above_valence_band_eV": 0.02, "below_conduction_band_eV": 0.45, "kind": "shallow acceptor"}]}, "structure": {"cell": {"a": 6.342}, "sites": [["Sc", "4a", 0, 0, 0], ["Pd", "4c", 0.25, 0.25, 0.25], ["Sb", "4b", 0.5, 0.5, 0.5]], "relaxed_in": "r²SCAN", "starting_structure": "a calculated one from the Materials Project"}, "ground_state": {"method": "r²SCAN", "program": "our DFT code", "energy_above_hull_meV_per_atom": 0, "magnetic_order": "none"}, "notes_on_the_results": {"notes": ["VASP then ran HSE06 on three of the defect's structures and on the perfect cell, with the atoms held. Those are the states that were stable in r²SCAN or might become so, and the hybrid hasn't tested any other charge. The valence-band top is the perfect cell's highest level, moved by HSE06's own step from its k-point to the true top, and the gap of 0.5 eV is HSE06's by our DFT code. These values leave out spin–orbit coupling, which narrows the ground state's gap by 0.06 eV. The step from the perfect cell's highest filled level to the valence-band top is 0.63 eV, by two HSE06 runs in our DFT code on r²SCAN's structures: the perfect supercell at its one k-point, and the crystal's own cell on a k-mesh. Having only one k-point shifts that level, usually downwards through the exact exchange, and counting the step from it cancels that error.", "As the Fermi level rises through the gap, the defect's charge goes from 0 to −1. (0/−1) is shallow: no deeper state of its hole was found, and a hydrogen-like model with a calculated band mass of 0.56 free-electron masses binds it by roughly 0.02 eV. No positive state was found to be stable in the gap (though the crossing (+1/−1) lies only 0.03 eV inside the valence band).", "Counting from the valence-band top, the study from r²SCAN's energies, in the same gap, has (+1/0) at 0.02 eV; (0/−1) shallow, about 0.02 eV from the valence-band top by a hydrogen-like model.", "At a charge of −1, it has 4 Sc at 2.49 to 2.63 Å and 4 Sb at 2.76 to 2.85 Å.", "In HSE06 some of the charge is in a band at a charge of 0, so that state is left out.", "These further numbers aren't settled. A state at a charge of 0 isn't counted, since some of the charge is in a band. If it is counted, then by HSE06's own states, at +1, 0 and −1, (0/−1) lies 0.34 eV inside the valence band. The energy of so spread an electron depends on the cell. At its one k-point, the perfect crystal's lowest empty level lies 0.06 eV above the conduction-band bottom, and the electron gains up to 0.13 eV by exchange with itself.", "The remaining notes are on the crystal's structure and ground state.", "Without spin–orbit coupling, a narrow gap in r²SCAN of a compound of Sb, Te, Hg or Tl can be too wide as well as too narrow."]}, "run_times": {"this_property": ["Our DFT code, r²SCAN single point (3 atoms, 5×5×5 k-mesh): 5 s on 4 vCPUs (AMD EPYC).", "Our DFT code, HSE06 single point with band energies (3 atoms, 6×6×6 k-mesh, bands at 1 k-point): 17 s on 16 vCPUs (AMD EPYC).", "Our DFT code, r²SCAN single point with band energies (3 atoms, 7×7×7 k-mesh, bands at 4 k-points): 6 s on 4 vCPUs (AMD EPYC).", "Our DFT code, r²SCAN DFPT Γ-point phonons, permittivity and Born charges with their ground state (3 atoms, 7×7×7 k-mesh, further k-points of its own for the field's response): 25 s on 4 vCPUs (AMD EPYC).", "pydefect, finite-size charge corrections, 13 runs: 2 to 3 s each on 4 vCPUs, summing to 32 s.", "Our DFT code, HSE06 single point of the perfect supercell for the step to the valence-band top (48 atoms, 1 k-point): 14 s on 16 vCPUs (Intel Xeon).", "Our DFT code, HSE06 single point with band edges for the step to the valence-band top (3 atoms, 392 k-points): 8 s on 16 vCPUs (Intel Xeon).", "Its runs, timed or not, include those on the perfect crystal, and the semilocal search for the defect's structures."]}}